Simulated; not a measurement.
{"formula": "Hf2FeGe", "space_group": "P2_1/m", "property": "Bader charges", "method": {"name": "r²SCAN, with Bader's analysis of the density", "program": "our DFT code", "known_error": "In our tests on over 100 crystals, our DFT code's and VASP's mean charges of an element differed by 0.01 e in the median, and by about 0.3 e at most, in perchlorates, where our DFT code's match a calculation with all the electrons."}, "notes": ["A Bader charge is not an oxidation state: in a salt it's usually smaller, and in an alloy it also counts how the atoms share the space.", "Our own script averages the atoms' charges, and gives any maximum of the density on a bond between two like atoms of a non-metal or metalloid to those atoms.", "Electrons between the atoms, as in an electride, count as an atom's unless the density has a maximum there.", "The values leave out spin–orbit coupling.", "The remaining notes are on the crystal's structure and ground state.", "r²SCAN puts the magnetic metals Cr, Fe and Co too low in energy beside many of their compounds, so one that has been made can seem unstable, most of all where that element is among its competing phases.", "r²SCAN can give a metal moments that are too large, or that the real one lacks, and can choose the wrong order."], "structure": {"cell": {"a": 5.396, "b": 3.968, "c": 7.225, "beta": 115.18}, "sites": [["Hf", "2e", 0.2012, 0.25, 0.4127], ["Hf", "2e", 0.7403, 0.25, 0.9375], ["Fe", "2e", 0.1262, 0.25, 0.7867], ["Ge", "2e", 0.6321, 0.25, 0.2876]], "relaxed_in": "r²SCAN", "starting_structure": "a guess, made by putting other elements into a structure that a learned potential had relaxed, and scaling its cell"}, "values": {"mean_charges_e": {"Hf": 1.38, "Fe": -1.2, "Ge": -1.55}, "mean_basin_volumes_Å3": {"Hf": 15.1, "Fe": 17.9, "Ge": 21.9}}, "ground_state": {"method": "r²SCAN", "program": "our DFT code", "energy_above_hull_meV_per_atom": 140, "magnetic_order": "antiferromagnetic"}, "run_times": {"this_property": ["Our DFT code, r²SCAN single point with Bader charges (8 atoms, 630 k-points, spin-polarised): 1.9 min on 16 vCPUs (AMD EPYC)."]}}